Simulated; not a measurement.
{"formula": "CH7F5N4Zr", "space_group": "Pnma", "property": "relaxed structure and formation energy", "method": {"name": "r²SCAN+rVV10", "program": "dft", "known_error": "On molecular and organic crystals with hydrogen in our tests, none with a Hubbard U, it put 14 formation energies 0.1 eV per atom below their measured enthalpies, and made volumes 5% too small, on average. Its competing phases and elements may have used any of our builds. Put on one zero, their energies agreed within 0.13 meV per atom in nine of ten, but about one magnetic run in fifty ended in another state."}, "notes": ["The hull is built from a list of measured and predicted phases of these elements, in the same method. Most of those were relaxed by a learned potential and then loosely by DFT, which in a few left the potential's cell as it was.", "In our tests the cohesive energies of 22 transition metals missed by 0.4 eV per atom on average, and a compound carries its elements' errors in proportion.", "The formation energy leaves out zero-point energy, which matters with so much hydrogen, and in our tests those of compounds rich in N–H bonds lay 0.06 to 0.19 eV per atom below their measured enthalpies.", "An organic compound can lie far above the hull and still keep, since its bonds change only over high barriers.", "The groups are judged by their atoms' distances, and leave out bonds to metals.", "A label such as N1 counts that element's sites, in the structure's order.", "Our list of phases has no other structure of this formula, so none was compared.", "The gap in r²SCAN+rVV10 is typically 20 to 30% too narrow, by our tests."], "values": {"formation_energy_eV_per_atom": -1.493, "energy_above_hull_meV_per_atom": 76, "cohesive_energy_eV_per_atom": 4.47, "band_gap_eV": 4.96, "gap_is_direct": false, "least_direct_gap_eV": 4.99, "density_g_per_cm3": 2.46, "volume_Å3_per_atom": 9.8, "magnetic_order": "none", "covalent_groups_of_non_metals_per_formula_unit": {"CH7N4": 1}, "dimensions_of_bonding": 1, "is_polar": false, "nearest_neighbours_Å": {"N–H": 1.01, "C–N": 1.33, "H–F": 1.84, "Zr–F": 1.97}, "neighbours": {"Zr": "7 F at 1.97 to 2.20 Å [ZrF₇ pentagonal bipyramid]", "C": "3 N (2 at 1.33 and 1 at 1.34 Å)", "N1": "1 H at 1.01 Å, 1 C at 1.34 Å and 1 N at 1.40 Å (C–N–N 120°)", "N2 and N4": "2 H at 1.01 Å (119 to 120° apart) and 1 C at 1.33 Å", "N3": "2 H at 1.02 Å (106° apart) and 1 N at 1.40 Å", "H1": "1 N at 1.01 Å, facing 2 F at 2.27 Å (N–H···F 117°)", "H2 and H4": "1 N at 1.01 Å, facing 1 F at 1.84 to 1.98 Å (N–H···F 176 to 178°)", "H3": "1 N at 1.01 Å, facing 2 F at 2.17 Å (N–H···F 139°)", "H5": "1 N at 1.01 Å, facing 1 F at 2.17 Å (N–H···F 153°)", "H6": "1 N at 1.02 Å, facing 1 F at 2.30 Å (N–H···F 135°)", "F1": "1 H at 1.84 Å (bonded to another atom) and 1 Zr at 1.97 Å", "F2": "1 H at 1.98 Å (bonded to another atom) and 2 Zr at 2.14 and 2.20 Å (Zr–F–Zr 111°)", "F3": "2 Zr at 2.09 and 2.17 Å (115° apart)", "F4": "1 Zr at 1.98 Å"}, "shortest_distances_of_other_pairs_Å": {"Zr–Zr": 3.58}, "lowest_mixture_of_other_formulas": [{"formula": "ZrC2N6H12F6", "space_group": "P-1", "share_of_atoms": 0.562, "formation_energy_eV_per_atom": -1.282, "structure_is_from": "the Materials Project"}, {"formula": "Zr(NH3)F4", "space_group": "P-1", "share_of_atoms": 0.25, "formation_energy_eV_per_atom": -2.485, "structure_is_from": "the Materials Project"}, {"formula": "(NH4)2ZrF6", "space_group": "P-3m1", "share_of_atoms": 0.118, "formation_energy_eV_per_atom": -1.899, "structure_is_from": "OQMD"}, {"formula": "N2", "space_group": "P4_2/mnm", "share_of_atoms": 0.056, "formation_energy_eV_per_atom": -0.047, "structure_is_from": "the Materials Project"}, {"formula": "C", "share_of_atoms": 0.014}], "energy_above_that_mixture_meV_per_atom": 76}, "measured": ["Measured at 283 K: a = 6.649 Å, b = 6.934 Å and c = 16.034 Å (Acta Crystallographica B, 2002; COD 2103428). The relaxed volume is 4.6% smaller. In the measured cell, the relaxed fractional coordinates put every atom but H within 0.09 Å of its measured place, and every H within 0.25 Å. A measured place of H is often rough, above all where it was found with X-rays, which hardly see H and put it too near the atom that it is bonded to.", "Measured: volume 10.27 Å³/atom (283 K, diffraction).", "Measured: volume 10.17 Å³/atom (200 K, diffraction)."], "structure": {"cell": {"a": 6.622, "b": 6.698, "c": 15.903}, "sites": [["Zr", "4c", 0.0704, 0.25, 0.2072], ["C", "4c", 0.1105, 0.25, 0.5546], ["N", "4c", 0.0031, 0.25, 0.6257], ["N", "4c", 0.0156, 0.25, 0.4812], ["N", "4c", 0.2922, 0.25, 0.8781], ["N", "4c", 0.3107, 0.25, 0.5593], ["H", "4c", 0.072, 0.25, 0.6826], ["H", "4c", 0.093, 0.25, 0.4267], ["H", "4c", 0.3777, 0.25, 0.6163], ["H", "4c", 0.3987, 0.25, 0.5071], ["H", "4c", 0.3629, 0.25, 0.0197], ["H", "8d", 0.241, 0.1286, 0.8463], ["F", "4c", 0.0726, 0.25, 0.0832], ["F", "4c", 0.2548, 0.25, 0.3221], ["F", "4c", 0.3798, 0.25, 0.1822], ["F", "8d", 0.0577, 0.5438, 0.2177]], "relaxed_in": "r²SCAN+rVV10", "before_relaxation": {"source": "a measured one from the Crystallography Open Database", "space_group": "Pnma", "cell": {"a": 6.649, "b": 6.934, "c": 16.034}, "sites": [["Zr", "4c", 0.0609, 0.25, 0.2083], ["C", "4c", 0.1072, 0.25, 0.5541], ["N", "4c", 0.0017, 0.25, 0.6246], ["N", "4c", 0.0121, 0.25, 0.4825], ["N", "4c", 0.2918, 0.25, 0.8791], ["N", "4c", 0.3045, 0.25, 0.5582], ["H", "4c", 0.065, 0.25, 0.67], ["H", "4c", 0.082, 0.25, 0.4339], ["H", "4c", 0.37, 0.25, 0.6024], ["H", "4c", 0.386, 0.25, 0.5156], ["H", "4c", 0.397, 0.25, 0.0144], ["H", "8d", 0.243, 0.159, 0.8524], ["F", "4c", 0.062, 0.25, 0.0862], ["F", "4c", 0.2471, 0.25, 0.3205], ["F", "4c", 0.3702, 0.25, 0.183], ["F", "8d", 0.0546, 0.5324, 0.2169]]}}, "notes_on_the_results": {"notes": ["DFT reaches this structure both by itself and after a learned potential has taken the relaxation's first steps. No distortion of lower symmetry was looked for, except any that an order of spins or orbitals brings, so the crystal may be unstable against one.", "Through its 7 F, Zr shares edges with 2 Zr. Through its 3 N, C shares no corner.", "The strongest bonds, judged by their lengths, form chains and separate CH₇N₄ groups, and the shortest contact between those is H–F at 1.84 Å. Between atoms other than H it is N–F at 2.75 Å.", "The formation energy is relative to ω-Zr (lower in r²SCAN+rVV10 than its usual form), graphite, N₂ molecules, H₂ molecules and F₂ molecules.", "The relaxed crystal is itself among the listed phases, one from the Materials Project, and the Materials Project or the COD lists a sample in its space group.", "No moments survive from a start with parallel spins.", "The band gap is indirect, from the zone-boundary point k = (0.5, 0, 0) to a point near k = (0.29, 0.5, 0). The least direct gap lies at a point near k = (0.33, 0.42, 0.17). Here k is in the reciprocal axes of the conventional cell."]}, "run_times": {"relaxation_and_ground_state": ["The learned potential PET-MAD, first guess at the structure, which DFT may not use (72 atoms): 27 s on 4 vCPUs (AMD EPYC).", "r²SCAN+rVV10 single point, 2 runs (72 atoms, 18 k-points, spin-polarised): 17 to 19 s each on 16 vCPUs (AMD EPYC).", "r²SCAN+rVV10 relaxation, 4 runs (72 atoms): from 20 s (18 k-points, 9 steps) to 22 s (60 k-points, 2 steps) on 16 vCPUs (AMD EPYC), summing to 83 s.", "r²SCAN+rVV10 single point with band energies, 3 runs (72 atoms, 18 k-points): from 14 s (bands at 7 k-points) to 31 s (bands at 34 k-points) on 16 vCPUs (AMD EPYC), summing to 70 s.", "Together these used 52 vCPU-minutes."]}}